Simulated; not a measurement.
{"formula": "Au3In2Ga", "space_group": "Cmcm", "property": "Bader charges", "method": {"name": "r²SCAN, with Bader's analysis of the density", "program": "our DFT code", "known_error": "In our tests on over 100 crystals, our DFT code's and VASP's mean charges of an element differed by 0.01 e in the median, and by about 0.3 e at most, in perchlorates, where our DFT code's match a calculation with all the electrons."}, "notes": ["A Bader charge is not an oxidation state: in a salt it's usually smaller, and in an alloy it also counts how the atoms share the space.", "Our own script averages the atoms' charges, and gives any maximum of the density on a bond between two like atoms of a non-metal or metalloid to those atoms.", "Electrons between the atoms, as in an electride, count as an atom's unless the density has a maximum there.", "The values leave out spin–orbit coupling."], "structure": {"cell": {"a": 11.803, "b": 7.364, "c": 5.75}, "sites": [["Au", "4a", 0, 0, 0], ["Au", "8e", 0.3578, 0, 0], ["In", "8g", 0.1778, 0.1712, 0.25], ["Ga", "4c", 0, 0.6999, 0.25]], "relaxed_in": "r²SCAN", "starting_structure": "a calculated one from the Alexandria database"}, "values": {"mean_charges_e": {"Au": -0.71, "In": 0.74, "Ga": 0.64}, "mean_basin_volumes_Å3": {"Au": 23.6, "In": 19.6, "Ga": 14.7}}, "ground_state": {"method": "r²SCAN", "program": "our DFT code", "energy_above_hull_meV_per_atom": 9, "magnetic_order": "none"}, "run_times": {"this_property": ["Our DFT code, r²SCAN single point with Bader charges (12 atoms, 360 k-points): 15 s on 16 vCPUs (AMD EPYC)."]}}